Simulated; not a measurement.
{"formula": "UB12H12", "space_group": "P31c", "property": "relaxed structure and formation energy", "method": {"name": "r²SCAN", "program": "dft", "known_error": "On compounds of Pa to Cm in our tests, with or without rVV10, it missed over 50 measured formation enthalpies by 0.07 to 0.08 eV per atom and 147 volumes by 2.2% on average. Its competing phases and elements may have used any of our builds. Put on one zero, their energies agreed within 0.13 meV per atom in nine of ten, but about one magnetic run in fifty ended in another state."}, "notes": ["A learned potential took the relaxation's first steps, and DFT finished it. No distortion of lower symmetry was looked for, except any that an order of spins or orbitals brings, so the crystal may be unstable against one.", "The values with spin–orbit coupling rest on a further run, with no atom moved and the spins started along c. All the others leave it out. With Pa to Cm we haven't tested the coupling's effect on the formation energy against measurement, and it can differ much between functionals and between programs.", "The hull is built from a list of measured and predicted phases of these elements, in the same method. Most of those were relaxed by a learned potential and then loosely by DFT, which in a few left the potential's cell as it was.", "In our tests the cohesive energies of Th to Cm missed by up to 1 eV per atom.", "The formation energy leaves out zero-point energy, which matters with so much hydrogen.", "A label such as B1 counts that element's sites, in the structure's order.", "The formation energy is relative to α-U, α-rhombohedral B and H₂ molecules.", "Our list of phases has no other structure of this formula, so none was compared.", "A partly filled 5f shell has several states in r²SCAN, and a calculation can end in one that is up to 0.1 eV per atom above the lowest, with another gap and another ranking of the magnetic orders.", "The moments on uranium are the spins alone, without the orbital moment, which opposes the spin and is usually as large or larger. The real moments on uranium, and their order, may be quite different, or they may vanish.", "Uranium has no stable isotope, so this crystal is radioactive.", "With spin–orbit coupling a gap in r²SCAN is usually too narrow, so it needn't be nearer the real one than the gap without.", "r²SCAN can choose the wrong magnetic order, or give one to a crystal that really has none."], "structure": {"cell": {"a": 6.894, "c": 11.209}, "sites": [["U", "2b", "1/3", "2/3", -0.0037], ["B", "6c", 0.0668, 0.468, 0.3406], ["B", "6c", 0.1322, 0.7329, 0.3976], ["B", "6c", 0.1686, 0.5421, 0.4874], ["B", "6c", 0.211, 0.7096, 0.2495], ["H", "6c", 0.0097, 0.7881, 0.9217], ["H", "6c", 0.0538, 0.4517, 0.5732], ["H", "6c", 0.1238, 0.7415, 0.1642], ["H", "6c", 0.1229, 0.4518, 0.8155]], "relaxed_in": "r²SCAN", "before_relaxation": {"source": "a guess, made by putting other elements into another crystal's structure, and relaxing or resizing it with learned potentials", "space_group": "P31c", "cell": {"a": 6.854, "c": 11.143}, "sites": [["U", "2b", "1/3", "2/3", 0], ["B", "6c", 0.0617, 0.4727, 0.3404], ["B", "6c", 0.1366, 0.7425, 0.3977], ["B", "6c", 0.1653, 0.5447, 0.4879], ["B", "6c", 0.2137, 0.7154, 0.2487], ["H", "6c", 0.0007, 0.7965, 0.9202], ["H", "6c", 0.0506, 0.458, 0.5751], ["H", "6c", 0.1288, 0.7513, 0.1626], ["H", "6c", 0.1309, 0.4653, 0.8163]]}}, "values": {"formation_energy_eV_per_atom": -0.261, "energy_above_hull_meV_per_atom": 0, "cohesive_energy_eV_per_atom": 4.57, "band_gap_eV": 0.79, "gap_is_direct": false, "least_direct_gap_eV": 0.87, "density_g_per_cm3": 2.73, "volume_Å3_per_atom": 9.23, "magnetic_order": "antiferromagnetic", "kind_of_order_is_decided_in_this_method": true, "net_moment_μB_per_formula_unit": 0.0, "formation_energy_with_spin_orbit_eV_per_atom": -0.248, "band_gap_with_spin_orbit_eV": 0.52, "dimensions_of_bonding": 3, "is_polar": true, "nearest_neighbours_Å": {"B–H": 1.2, "U–H": 2.5}, "neighbours": {"U": "12 H at 2.50 to 2.87 Å [distorted UH₁₂ icosahedron]", "B1, B2, B3 and B4": "1 H at 1.20 to 1.21 Å and 5 B at 1.76 to 1.79 Å", "H1 and H3": "1 B at 1.20 to 1.21 Å and 1 U at 2.58 to 2.87 Å", "H2 and H4": "1 B at 1.20 to 1.21 Å and 1 U at 2.50 to 2.52 Å"}, "shortest_distances_of_other_pairs_Å": {"U–B": 2.99}, "lowest_mixture_of_other_formulas": [{"formula": "B14H16", "space_group": "C2/c", "share_of_atoms": 0.686, "formation_energy_eV_per_atom": -0.108, "structure_is_by_analogy": true}, {"formula": "UB4", "space_group": "P4/mbm", "share_of_atoms": 0.164, "formation_energy_eV_per_atom": -0.564, "structure_is_from": "the Materials Project"}, {"formula": "U(BH4)4", "space_group": "Cmcm", "share_of_atoms": 0.15, "formation_energy_eV_per_atom": -0.193, "structure_is_from": "the Materials Project"}], "energy_above_that_mixture_meV_per_atom": -65}, "notes_on_the_results": {"notes": ["The relaxed crystal is itself among the listed phases, one built by analogy with a form of SrB₁₂H₁₂.", "The band gap is indirect, from a point near k = (0.67, −0.33, 0.25) to a point near k = (0.16, 0.06, 0.4). The least direct gap lies at L. r²SCAN puts the filled 5f levels of uranium too high and the empty ones too low, so the real gap may be much wider than r²SCAN's. Here k is in the reciprocal axes of the conventional cell."]}, "run_times": {"relaxation_and_ground_state": ["The learned potential PET-OMat, first guess at the structure, which DFT may not use (50 atoms): 10 s on 4 vCPUs (AMD EPYC).", "r²SCAN single point, 12 runs: from 10 s (50 atoms, 48 k-points, light settings) to 42 s (100 atoms, 48 k-points, spin-polarised, light settings) on 16 vCPUs, summing to 4.2 min.", "r²SCAN relaxation (50 atoms, 48 k-points, spin-polarised, 9 steps): 2.4 min on 16 vCPUs (AMD EPYC).", "r²SCAN single point with band energies, 4 runs (50 atoms, spin-polarised): from 26 s (48 k-points, bands at 14 k-points) to 71 s (144 k-points, bands at 74 k-points) on 16 vCPUs, summing to 3.0 min.", "r²SCAN+SOC single point with band energies, 2 runs (50 atoms, 48 k-points): 75 s (with a search for the band edges over many further k-points) and 76 s (bands at 14 k-points) on 16 vCPUs (Intel Xeon).", "Together these used 3.2 vCPU-hours."]}}